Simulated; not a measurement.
{"formula": "CaAgIn4", "space_group": "Cmcm", "property": "Bader charges", "method": {"name": "r²SCAN, with Bader's analysis of the density", "program": "our DFT code", "known_error": "In our tests on over 100 crystals, our DFT code's and VASP's mean charges of an element differed by 0.01 e in the median, and by about 0.3 e at most, in perchlorates, where our DFT code's match a calculation with all the electrons."}, "notes": ["Sites are numbered by element in the order of the structure's list, and are given only where an element's atoms differ by 0.05 e or more.", "A Bader charge is not an oxidation state: in a salt it's usually smaller, and in an alloy it also counts how the atoms share the space.", "Our own script averages the atoms' charges, and gives any maximum of the density on a bond between two like atoms of a non-metal or metalloid to those atoms.", "Electrons between the atoms, as in an electride, count as an atom's unless the density has a maximum there."], "values": {"mean_charges_e": {"Ca": 1.38, "Ag": -0.72, "In": -0.17}, "charges_of_unlike_sites_e": {"In1": -0.25, "In2": -0.19, "In3": -0.11}, "mean_basin_volumes_Å3": {"Ca": 15.8, "Ag": 23.2, "In": 27.4}}, "structure": {"cell": {"a": 4.58, "b": 17, "c": 7.633}, "sites": [["Ca", "4c", 0, 0.3732, 0.25], ["Ag", "4c", 0, 0.7271, 0.25], ["In", "4a", 0, 0, 0], ["In", "4c", 0, 0.5615, 0.25], ["In", "8f", 0, 0.1776, 0.0499]], "relaxed_in": "r²SCAN", "starting_structure": "a calculated one from the Alexandria database"}, "ground_state": {"method": "r²SCAN", "program": "our DFT code", "energy_above_hull_meV_per_atom": 16, "magnetic_order": "none"}, "run_times": {"this_property": ["Our DFT code, r²SCAN single point with Bader charges (12 atoms, 360 k-points): 15 s on 16 vCPUs (AMD EPYC)."]}}